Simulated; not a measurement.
{"formula": "C6H6CaCl2N2O", "space_group": "Pc", "property": "Pockels effect", "method": {"name": "r²SCAN perturbation theory for χ⁽²⁾, the Raman tensors and the Born charges, and r²SCAN+rVV10 finite displacements for the vibrations at Γ, in a clamped cell at 0 K and at low optical frequency", "program": "The DFT code, with our own scripts for combining those by Veithen, Gonze and Ghosez's formula", "known_error": "In our tests on ten bulk crystals with gaps over 1.5 eV in r²SCAN, a main entry was typically 16% from the measured one and 0.6 to 1.3 times it, but three or four times off against films of AlN and GaN, and other entries were rougher."}, "notes": ["r is in Voigt's notation, with x along a, y along b and z normal to both. Symmetry gives the entries that aren't listed, and all change sign in the inverted crystal.", "Each largest value is over all polarisations of the light and directions of the field. The field's sense, which isn't given, is the one that makes r positive, and its parts' signs follow that.", "A field E changes the refractive index n by −n³rE/2.", "The groups that contain hydrogen are held in one orientation here. In a real crystal such groups often turn or are disordered, which can average their share of the effect away.", "The electrons' and the ions' parts are given for the six largest entries only.", "The remaining notes are on the crystal's structure and ground state.", "The gap in r²SCAN+rVV10 is typically 20 to 30% too narrow, by our tests."], "values": {"largest_r_pm_per_V": 1.45, "largest_n3r_pm_per_V": 7.14, "largest_n3r_over_the_permittivity_along_the_field_pm_per_V": 1.71, "of_the_largest_r": {"light_polarised": "at θ = 13° from z and φ = 180° from x", "field": "at θ = 13° from z and φ = 180° from x", "electrons_part_pm_per_V": 0.73, "ions_part_pm_per_V": 0.72, "clamped_permittivity_along_the_field": 4.21, "vibrations_that_give_most": [{"frequency_cm-1": 128, "part_pm_per_V": 0.36, "kinetic_energy": "64% on Cl and 13% on C"}]}, "r_pm_per_V": {"r33": -1.35, "r62": -0.61, "r31": 0.3, "r53": 0.29, "r42": 0.13, "r51": -0.11, "r21": -0.06, "r13": -0.05, "r11": 0.02, "r23": 0.01}, "electrons_parts_pm_per_V": {"r33": -0.67, "r62": -0.21, "r31": 0.21, "r53": 0.17, "r42": 0.13, "r51": 0.07}, "ions_parts_pm_per_V": {"r33": -0.68, "r62": -0.4, "r31": 0.08, "r53": 0.12, "r42": 0.0, "r51": -0.18}, "refractive_indices_for_light_polarised": {"at θ = 65° from z and φ = 0° from x": 1.502, "along b": 1.663, "at θ = 25° from z and φ = 180° from x": 1.709}}, "structure": {"cell": {"a": 3.883, "b": 8.152, "c": 14.905, "beta": 98.07}, "sites": [["Ca", "2a", 0.004, 0.073, -0.0036], ["C", "2a", -0.0424, 0.4516, 0.3148], ["C", "2a", 0.0192, 0.2203, 0.7849], ["C", "2a", 0.0512, 0.4973, 0.7328], ["C", "2a", 0.0762, 0.3296, 0.7166], ["C", "2a", 0.152, 0.2593, 0.6295], ["C", "2a", 0.9078, 0.4307, 0.8789], ["O", "2a", 0.0848, 0.1125, 0.6121], ["N", "2a", 0.2874, 0.3566, 0.5717], ["N", "2a", 0.9439, 0.2692, 0.8654], ["H", "2a", 0.0411, 0.0894, 0.7742], ["H", "2a", 0.0942, 0.4123, 0.1823], ["H", "2a", 0.3587, 0.4747, 0.5855], ["H", "2a", 0.3495, 0.304, 0.5141], ["H", "2a", 0.8371, 0.4655, 0.9442], ["H", "2a", 0.9245, 0.3229, 0.3291], ["Cl", "2a", 0.4656, 0.1037, 0.4114], ["Cl", "2a", 0.5446, 0.2603, 0.0727]], "relaxed_in": "r²SCAN+rVV10", "starting_structure": "a measured one from the Crystallography Open Database"}, "ground_state": {"method": "r²SCAN+rVV10", "program": "dft", "energy_above_hull_meV_per_atom": 167, "magnetic_order": "none"}, "notes_on_the_results": {"notes": ["The electrons' response keeps r²SCAN's own gap, which is about 4.0 eV on its k-mesh, though a mesh can miss the band edges. The cell is clamped, as above its acoustic resonances, so the part that a piezoelectric strain adds is left out.", "The product n³r is largest for about the same light and field as r.", "The ratio of n³r to the clamped permittivity along the field is largest for about the same light and field as r."]}, "run_times": {"this_property": ["r²SCAN DFPT Raman tensors and χ⁽²⁾ with their ground state (36 atoms, 16 k-points, 36-point k-mesh for the density and further k-points of its own for the field's response): 2.4 min on 16 vCPUs (Intel Xeon).", "r²SCAN+rVV10 finite-difference Γ-point phonons with their ground state (36 atoms, 20 k-points): 5.7 min on 16 vCPUs (AMD EPYC).", "r²SCAN DFPT permittivity and Born charges with their ground state (36 atoms, 20 k-points, further k-points of its own for the field's response): 24 s on 16 vCPUs (Intel Xeon).", "Together these used 2.3 vCPU-hours."]}}